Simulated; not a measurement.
{"formula": "Li2AgVSe4", "space_group": "I-4", "property": "band gap", "method": {"name": "HSE06, without phonons or spin–orbit coupling, but for the values that name the coupling", "program": "dft", "known_error": "In our tests on nine compounds of Cu with an early transition metal, HSE06 was usually too wide, by 0.3 eV on average, and in two such oxides of Ag it was within 0.25."}, "notes": ["Coordinates of k are in the reciprocal axes of the conventional cell."], "structure": {"cell": {"a": 5.871, "c": 11.321}, "sites": [["Li", "2a", 0, 0, 0], ["Li", "2c", 0, 0.5, 0.25], ["Ag", "2b", 0, 0, 0.5], ["V", "2d", 0, 0.5, 0.75], ["Se", "8g", 0.2204, 0.2672, 0.8644]], "relaxed_in": "r²SCAN", "starting_structure": "a calculated one from the Alexandria database"}, "values": {"band_gap_eV": 1.37, "gap_type": "indirect", "valence_top_at": "zone-boundary point k = (0.5, 0.5, 0)", "conduction_bottom_at": "zone-boundary point k = (0, 0, 1)", "least_direct_gap_eV": 1.84, "least_direct_gap_at": "zone-boundary point k = (0, 0, 1)", "band_gap_with_spin_orbit_eV": 1.35}, "ground_state": {"method": "r²SCAN", "program": "dft", "energy_above_hull_meV_per_atom": 43, "band_gap_eV": 0.78, "magnetic_order": "none"}, "notes_on_the_results": {"notes": ["The gap with spin–orbit coupling is HSE06's, less the 0.02 eV that the coupling takes from the gap in r²SCAN on this structure."]}, "run_times": {"this_property": ["HSE06 single point with band energies (8 atoms, 75 k-points, bands at 4 k-points): 21 s on 16 vCPUs (Intel Xeon).", "r²SCAN+SOC single point with band energies (8 atoms, 75 k-points, with a search for the band edges over many further k-points): 20 s on 16 vCPUs (AMD EPYC).", "Together these used 11 vCPU-minutes.", "Of these, the runs added for a study of the band edges with spin–orbit coupling (methods run: r²SCAN+SOC) used 5.3 vCPU-minutes.", "A calculation may also rest on runs that weren't added for it."]}}